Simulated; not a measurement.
{"formula": "YSbS3", "space_group": "P2_1/m", "property": "point defect", "of": {"defect": "Mg on Y's site"}, "method": {"name": "HSE06 supercell at one k-point, with the atoms held where r²SCAN+rVV10 left them after a search in PBEsol, and corrected for its size", "program": "VASP 6.6.1, with our DFT code for the band gap and the permittivities, our DFT code for the step to the valence-band top, and pydefect 0.10.1 for the correction", "known_error": "Only two deep acceptors' levels were checked, which were 0.06 and 0.13 eV deeper than measured. Any check of this hybrid's levels against measurement, here or in the notes, used r²SCAN's step from the supercell's highest filled level to the valence-band top. None was repeated with the hybrid's own step, which is used here. That step is calculated in our DFT code, and is taken to be the same in VASP."}, "notes": ["Charges from +1 to −1 were calculated, in a supercell of 50 atoms whose images lie 11.0 Å apart. There, at one mean-value k-point, away from Γ, VASP relaxed nine defect structures with PBEsol, and then, with r²SCAN+rVV10, the best at each charge that the defect held. A relaxation stops, often at its first step in the second functional, once it is predicted to gain under 4 meV more in the first or 8 meV in the second, and that gain is counted. One that runs out of steps may have up to 50 meV left. The size correction (after Kumagai and Oba) uses a static permittivity of 14 to 41 by axis.", "This Mg has no valence electron left to give once the defect's charge is −1, so at +1 the further holes are on the host's atoms. Only the nearest neighbours are listed, so longer bonds may be left out.", "The remaining notes are on the crystal's structure and ground state.", "Without spin–orbit coupling, a narrow gap in r²SCAN+rVV10 of a compound of Sb, Te, Hg or Tl can be too wide as well as too narrow."], "caution": "Some of these results are doubtful; see the notes after them.", "values": {"host_band_gap_eV": 1.38, "stable_charges": [1, -1], "further_charges_may_be_stable": true, "transition_levels": [{"charges": "+1/-1", "above_valence_band_eV": null, "below_conduction_band_eV": null}]}, "structure": {"cell": {"a": 7.529, "b": 3.992, "c": 7.664, "beta": 94.54}, "sites": [["Y", "2e", 0.0853, 0.25, 0.241], ["Sb", "2e", 0.4096, 0.25, 0.8234], ["S", "2e", 0.1298, 0.25, 0.6258], ["S", "2e", 0.462, 0.25, 0.3345], ["S", "2e", 0.8115, 0.25, 0.9727]], "relaxed_in": "r²SCAN+rVV10", "starting_structure": "a calculated one from the Alexandria database"}, "ground_state": {"method": "r²SCAN+rVV10", "program": "our DFT code", "energy_above_hull_meV_per_atom": 32, "magnetic_order": "none"}, "notes_on_the_results": {"notes": ["VASP then ran HSE06 on three of the defect's structures and on the perfect cell, with the atoms held. Those are the states that were stable in r²SCAN or might become so, and the hybrid hasn't tested any other charge. The valence-band top is the perfect cell's highest level, moved by HSE06's own step from its k-point to the true top, and the gap of 1.4 eV is HSE06's by our DFT code. These values leave out spin–orbit coupling, which narrows the ground state's gap by 0.02 eV. The step from the perfect cell's highest filled level to the valence-band top is 0.37 eV, by two HSE06 runs in our DFT code on r²SCAN+rVV10's structures: the perfect supercell at its one k-point, and the crystal's own cell on a k-mesh. Having only one k-point shifts that level, usually downwards through the exact exchange, and counting the step from it cancels that error.", "As the Fermi level rises through the gap, the defect's charge goes from +1 to −1. A charge between +1 and −1 may be stable too.", "At a charge of −1, it has 6 S at 2.60 to 2.97 Å, where Y had 7 S at 2.73 to 2.94 Å (of which 1 S is now 3.26 Å away), and lies 0.3 Å off the site. At a charge of +1, it has 7 S at 2.58 to 2.87 Å, where Y had 7 S at 2.73 to 2.94 Å, and lies 0.4 Å off the site, and one S atom has moved 0.8 Å towards the defect's site, and two S have formed a bond of 2.13 Å.", "In HSE06 some of the charge is in a band at a charge of 0, so that state is left out.", "A charge of 0 came out stable in r²SCAN, and here its energy is only an estimate, so the level that skips it may be false.", "The level (+1/−1) lies so near the valence-band top that the charge +1 may not be stable.", "With two or more holes, this defect may have a lower structure than the search found, since the atoms around it can then bond or move in more ways than were tried. So the values that this is likeliest to change aren't given, and the others are for the structures that were found.", "The remaining notes are on the crystal's structure and ground state.", "The crystal's relaxation moved far from the starting structure.", "The crystal's strongest bonds, judged by their lengths, formed layers before its relaxation, and now form a three-dimensional network."]}, "run_times": {"this_property": ["Our DFT code, r²SCAN single point, 2 runs (10 atoms): 9 s (40 k-points) and 15 s (168 k-points) on 4 vCPUs (AMD EPYC).", "Our DFT code, r²SCAN single point with band energies (10 atoms, 40 k-points, bands at 93 k-points): 6 s on 16 vCPUs (AMD EPYC).", "Our DFT code, r²SCAN single point with band energies (10 atoms, 40 k-points, bands at 11 k-points): 7 s on 4 vCPUs (AMD EPYC).", "Our DFT code, HSE06 single point with band energies (10 atoms, 72 k-points, bands at 1 k-point): 77 s on 16 vCPUs (Intel Xeon).", "Our DFT code, r²SCAN single point with band energies (10 atoms, 96 k-points, bands at 4 k-points): 10 s on 4 vCPUs (Intel Xeon).", "Our DFT code, r²SCAN DFPT Γ-point phonons, permittivity and Born charges with their ground state (10 atoms, 90 k-points, further k-points of its own for the field's response): 66 s on 16 vCPUs (Intel Xeon).", "pydefect, finite-size charge corrections, 10 runs: 2 to 3 s each on 4 vCPUs, summing to 21 s.", "Our DFT code, HSE06 single point of the perfect supercell for the step to the valence-band top (50 atoms, 1 k-point): 14 s on 16 vCPUs (Intel Xeon).", "Our DFT code, HSE06 single point with band edges for the step to the valence-band top (10 atoms, 112 k-points): 18 s on 16 vCPUs (Intel Xeon).", "Its runs, timed or not, include those on the perfect crystal, and the semilocal search for the defect's structures."]}}